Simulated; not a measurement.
{"formula": "YbBi2O4Cl", "space_group": "P4/mmm", "property": "lattice thermal conductivity", "of": {"temperature_K": 600}, "method": {"name": "the phonons' Boltzmann equation with three-phonon, four-phonon and isotope scattering but none by spins, and wave-like tunnelling between branches, on forces from r²SCAN", "program": "The DFT code, phono3py 4.13 and FourPhonon 1.3, with our own scripts for the force constants", "known_error": "In our test of r²SCAN near 300 K on 7 crystals with such strongly damped phonons, it was typically a factor of 1.4 from the measured value, and mostly too low. None of those was a metal or a magnet, or held hydrogen."}, "notes": ["The conductivity is a mean over directions, for the perfect lattice as it is at 0 K, whether or not that survives to this temperature.", "The force constants were fitted to the forces in 48 randomly displaced supercells, with Born charges found by perturbation theory with PBEsol+U, on the crystal as relaxed in that, with a U of 5.4 eV on Yb.", "The strongest bonds set the cubic forces' share, which says little of a loosely held atom.", "The carriers' medians are weighted by the heat that each mode carries, and that of the free path needn't be the product of the other two. These medians follow whichever modes still carry the heat, so more scattering can raise them.", "The carriers' speed along a direction is only its part that way, and the figures that name no direction are of the mean.", "Branches are counted from the lowest at each wavevector.", "The phonons' mesh has 1,575 wavevectors, and a listed mode's share of the heat is that of all its equivalent wavevectors together. The modes nearest Γ also stand for the longer waves that the mesh misses, so their shares, and those of the lowest frequencies, depend on the mesh.", "Tunnelling between branches is in the conductivity, and is left out of the shares of the heat and of the medians.", "The heat capacity and the diffusivity too are the vibrations' alone.", "Wavevectors q are in the reciprocal axes of the conventional cell.", "The vibrations are calculated without spin–orbit coupling, which can shift them with such heavy atoms.", "The remaining notes are on the crystal's structure and ground state.", "r²SCAN binds trivalent Yb too weakly, by about 0.6 eV for each Yb atom beyond its usual error, and divalent YbCl₂ by 0.4, in our tests against measurement. It also puts Yb's filled 4f levels too high, which narrows the gap of a compound of divalent Yb or closes it.", "Beside the open 4f shell of trivalent Ce, Eu or Yb, the gap in r²SCAN usually opens at the 4f levels, and was 4 to 8 times too narrow in our tests on five oxides.", "With spin–orbit coupling a gap in r²SCAN is usually too narrow, so it needn't be nearer the real one than the gap without.", "r²SCAN can choose the wrong magnetic order, or give one to a crystal that really has none."], "caution": "Some of these results are doubtful; see the notes after them.", "structure": {"cell": {"a": 3.835, "c": 8.955}, "sites": [["Yb", "1a", 0, 0, 0], ["Bi", "2h", 0.5, 0.5, 0.2762], ["O", "4i", 0, 0.5, 0.1511], ["Cl", "1b", 0, 0, 0.5]], "relaxed_in": "r²SCAN", "starting_structure": "a measured one from the Crystallography Open Database"}, "values": {"conductivity_W_per_m_K": 3.5, "conductivity_by_axis_W_per_m_K": {"a": 4.8, "b": 4.8, "c": 0.73}, "isotopically_pure_conductivity_W_per_m_K": 3.5, "conductivity_in_100_nm_grains_W_per_m_K": 3.0, "conductivity_by_axis_within_one_100_nm_grain_W_per_m_K": {"a": 4.2, "b": 4.2, "c": 0.61}, "frequency_below_which_heat_is_carried_in_100_nm_grains_cm-1": {"50%": 72, "90%": 345}, "percent_of_heat_by_the_lowest_three_branches_in_100_nm_grains": 60, "lattice_thermal_diffusivity_mm2_per_s": 1.4, "isochoric_heat_capacity_MJ_per_m3_K": 2.41, "heat_carriers": {"median_free_path_nm": 11, "median_speed_km_per_s": 2.2, "median_lifetime_ps": 5.2, "percent_of_heat_capacity_that_carries_half_the_heat": 3.3}, "heat_carriers_along_the_best_direction": {"median_speed_km_per_s": 2.0, "median_lifetime_ps": 5.0, "percent_of_heat_capacity_that_carries_half_the_heat": 2.1}, "heat_carriers_along_the_worst_direction": {"median_speed_km_per_s": 1.4, "median_lifetime_ps": 15, "percent_of_heat_capacity_that_carries_half_the_heat": 0.2}, "frequency_below_which_heat_is_carried_cm-1": {"50%": 63, "90%": 334}, "percent_of_heat_by_frequency_cm-1": {"0 to 50": 36, "50 to 100": 38, "100 to 150": 6, "150 to 200": 1, "200 to 250": 0, "250 to 300": 3, "300 to 350": 7, "350 to 400": 4, "over 400": 5}, "percent_of_heat_by_branch": {"1": 19, "2": 25, "3": 20, "4": 6, "5": 5, "6": 1, "7 to 24": 23}, "modes_that_carry_the_most_heat": [{"branch": 3, "at": "q = (1/15, 0, 0)", "equivalent_wavevectors": 4, "frequency_cm-1": 26, "speed_km_per_s": 4.4, "lifetime_ps": 18, "percent_of_heat": 1.8}, {"branch": 3, "at": "q = (1/15, 1/15, 1/7)", "equivalent_wavevectors": 8, "frequency_cm-1": 43, "speed_km_per_s": 4.5, "lifetime_ps": 12, "percent_of_heat": 1.7}, {"branch": 2, "at": "q = (1/15, 0, 0)", "equivalent_wavevectors": 4, "frequency_cm-1": 19, "speed_km_per_s": 3.1, "lifetime_ps": 36, "percent_of_heat": 1.7}, {"branch": 2, "at": "q = (2/15, 1/15, 1/7)", "equivalent_wavevectors": 16, "frequency_cm-1": 33, "speed_km_per_s": 2.8, "lifetime_ps": 16, "percent_of_heat": 1.6}, {"branch": 3, "at": "q = (1/15, 1/15, 0)", "equivalent_wavevectors": 4, "frequency_cm-1": 42, "speed_km_per_s": 4.8, "lifetime_ps": 15, "percent_of_heat": 1.4}, {"branch": 3, "at": "q = (1/15, 0, 1/7)", "equivalent_wavevectors": 8, "frequency_cm-1": 29, "speed_km_per_s": 3.8, "lifetime_ps": 10, "percent_of_heat": 1.2}, {"branch": 3, "at": "q = (2/15, 1/15, 1/7)", "equivalent_wavevectors": 16, "frequency_cm-1": 61, "speed_km_per_s": 3.8, "lifetime_ps": 6.8, "percent_of_heat": 1.2}, {"branch": 2, "at": "q = (2/15, 1/15, 0)", "equivalent_wavevectors": 8, "frequency_cm-1": 31, "speed_km_per_s": 2.9, "lifetime_ps": 22, "percent_of_heat": 1.2}], "heat_capacity_weighted_anharmonic_linewidth_percent_of_frequency": 5.9, "cubic_forces_at_classical_thermal_displacements_percent_of_harmonic": 21, "four_phonon_percent_of_heat_carrying_phonons_scattering": 13, "tunnelling_percent_of_conductivity": 10}, "ground_state": {"method": "r²SCAN", "program": "dft", "energy_above_hull_meV_per_atom": 0, "magnetic_order": "antiferromagnetic"}, "notes_on_the_results": {"notes": ["The forces are those of the antiferromagnetic state that was calculated, at 0 K. Its spins then have less symmetry than the crystal, so the fit averages the force constants over their domains, and misses the harmonic forces by 2.1%. Heat that the spins carry is left out, and so is their scattering of phonons. That scattering would lower the lattice's part, above all where the spins are disordered. In our test at 300 K, MnF₂, MnO and MnTe, and NiO and Fe₂O₃ with a U, came out at 0.7 to 1.4 times their measured conductivities, but Cr₂O₃ at 3.4 times.", "The conductivity would be 18% higher without four-phonon scattering, and unchanged in the relaxation-time approximation.", "Our own correction for the longest sound waves, which phono3py's mesh samples poorly, gives 5% of the conductivity.", "The grains' walls are taken to scatter every phonon. The conductivity in grains includes 0.34 W/(m K) of tunnelling, which was calculated again with the walls' scattering added to the modes' widths. The values by axis within one grain include tunnelling.", "Tunnelling isn't calculated again for the mean values without four-phonon scattering and with one isotope of each element, but is held at 0.34 W/(m K).", "By the fitted force constants, the lowest optical mode at Γ is 58 cm⁻¹, moving the atoms mostly perpendicular to c, with 95% of its kinetic energy on Bi; and the lowest mode of the waves that double the cell, at Z, is 24 cm⁻¹, moving the atoms mostly perpendicular to c, with 64% of its kinetic energy on Bi and 27% on Yb. Under 40 cm⁻¹ the fit can be off by tens of cm⁻¹, and can hide a weak instability. A mode can be low because its atoms are heavy, so these shares needn't show which atom is held most loosely.", "At 600 K its phonons are strongly damped. Heat then also shifts their frequencies, which is left out, and can change the value by a third or more.", "A separate calculation of its harmonic spectrum, by frozen waves, found no imaginary mode at its own wavevectors."]}, "run_times": {"this_property": ["Drawing of randomly displaced supercells: 1 s on 4 vCPUs (AMD EPYC).", "r²SCAN single point, 52 runs (spin-polarised): from 18 s (48 atoms, 2×2×2 k-mesh) to 2.0 min (80 atoms, 18 k-points) on 16 vCPUs (AMD EPYC), summing to 39 min.", "PBEsol+U single point, 4 runs (16 atoms, spin-polarised): from 9 s (24 k-points, light settings) to 35 s (40 k-points) on 4 vCPUs (AMD EPYC), summing to 81 s.", "PBEsol+U search for the lowest filling of the orbitals, 2 runs (16 atoms, spin-polarised, light settings): 14 s (12 k-points) and 23 s (8 k-points) on 4 vCPUs (AMD EPYC).", "PBEsol+U relaxation (16 atoms, 40 k-points, spin-polarised, 8 steps): 89 s on 4 vCPUs (AMD EPYC).", "PBEsol+U relaxation (16 atoms, 160 k-points, spin-polarised, 2 steps): 32 s on 16 vCPUs (AMD EPYC).", "PBEsol+U single point with band energies, 2 runs (16 atoms, 160 k-points, spin-polarised): 18 s (bands at 27 k-points) and 23 s (bands at 64 k-points) on 16 vCPUs (AMD EPYC).", "PBEsol+U DFPT permittivity and Born charges with their ground state (16 atoms, 84 k-points, 504-point k-mesh for the field's response in a reduced basis, spin-polarised): 6.3 min on 16 vCPUs (AMD EPYC).", "phono3py and FourPhonon, phonon Boltzmann transport with three-phonon scattering and randomly sampled four-phonon processes, after a fit of force constants to given forces (8 atoms, 1,575 three-phonon q-points): 3.6 min on 16 vCPUs (AMD EPYC).", "Together these used 14 vCPU-hours."]}}